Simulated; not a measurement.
{"formula": "Ag6TaNbTe8", "space_group": "P-4m2", "property": "relaxed structure and formation energy", "method": {"name": "r²SCAN+rVV10", "program": "dft"}, "notes": ["A learned potential took the relaxation's first steps, and DFT finished it. No distortion of lower symmetry was looked for, except any that an order of spins or orbitals brings, so the crystal may be unstable against one.", "The values with spin–orbit coupling rest on a further run, with no atom moved. All the others leave it out.", "The hull is built from a list of measured and predicted phases of these elements, in the same method. Most of those were relaxed by a learned potential and then loosely by DFT, which in a few left the potential's cell as it was.", "In our tests the cohesive energies of 22 transition metals missed by 0.4 eV per atom on average, and a compound carries its elements' errors in proportion.", "A label such as Ag1 counts that element's sites, in the structure's order.", "The formation energy is relative to fcc Ag, bcc Ta, bcc Nb and trigonal Te.", "Our list of phases has no other structure of this formula, so none was compared.", "r²SCAN+rVV10 puts Cu's and Ag's filled d levels too high, so such a compound's gap is typically 0.6 to 1.1 eV too narrow, and can close."], "caution": "Some of these results are doubtful; see the notes after them.", "structure": {"cell": {"a": 8.978, "c": 6.342}, "sites": [["Ag", "1a", 0, 0, 0], ["Ag", "1b", 0.5, 0.5, 0], ["Ag", "4i", 0.2494, 0.2494, 0.5], ["Ta", "1c", 0.5, 0.5, 0.5], ["Nb", "1d", 0, 0, 0.5], ["Te", "4j", 0.2461, 0, 0.2536], ["Te", "4k", 0.2545, 0.5, 0.2548]], "relaxed_in": "r²SCAN+rVV10", "before_relaxation": {"source": "a guess, made by putting other elements into another crystal's structure, and relaxing or resizing it with learned potentials", "space_group": "P-4m2", "cell": {"a": 9.156, "c": 6.469}, "sites": [["Ag", "1a", 0, 0, 0], ["Ag", "1b", 0.5, 0.5, 0], ["Ag", "4i", 0.2491, 0.2491, 0.5], ["Ta", "1c", 0.5, 0.5, 0.5], ["Nb", "1d", 0, 0, 0.5], ["Te", "4j", 0.2404, 0, 0.2592], ["Te", "4k", 0.2605, 0.5, 0.2606]]}}, "values": {"formation_energy_eV_per_atom": -0.231, "energy_above_hull_meV_per_atom": 6, "cohesive_energy_eV_per_atom": 3.62, "band_gap_eV": 1.22, "density_g_per_cm3": 6.31, "volume_Å3_per_atom": 31.95, "magnetic_order": "none", "formation_energy_with_spin_orbit_eV_per_atom": -0.227, "band_gap_with_spin_orbit_eV": 1.12, "dimensions_of_bonding": 3, "is_polar": false, "nearest_neighbours_Å": {"Ta–Te": 2.7, "Nb–Te": 2.71, "Ag–Te": 2.73}, "neighbours": {"Ag1": "4 Te at 2.73 Å and 2 Nb at 3.17 Å [AgTe₄ tetrahedron]", "Ag2": "4 Te at 2.73 Å and 2 Ta at 3.17 Å [AgTe₄ tetrahedron]", "Ag3": "4 Te (2 at 2.73 and 2 at 2.74 Å), 1 Nb at 3.17 Å and 1 Ta at 3.18 Å [AgTe₄ tetrahedron]", "Ta": "4 Te at 2.70 Å and 6 Ag (2 at 3.17 and 4 at 3.18 Å) [TaTe₄ tetrahedron]", "Nb": "4 Te at 2.71 Å and 6 Ag at 3.17 Å [NbTe₄ tetrahedron]", "Te1": "1 Nb at 2.71 Å and 3 Ag at 2.73 Å", "Te2": "1 Ta at 2.70 Å and 3 Ag (1 at 2.73 and 2 at 2.74 Å)"}, "lowest_mixture_of_other_formulas": [{"formula": "Ag2Te", "space_group": "P2_1/c", "share_of_atoms": 0.562, "formation_energy_eV_per_atom": -0.081, "structure_is_from": "the Materials Project"}, {"formula": "NbTe4", "space_group": "P4/ncc", "share_of_atoms": 0.156, "formation_energy_eV_per_atom": -0.385, "structure_is_from": "the Materials Project"}, {"formula": "TaTe2", "space_group": "C2/m", "share_of_atoms": 0.141, "formation_energy_eV_per_atom": -0.428, "structure_is_from": "the Materials Project"}, {"formula": "TaNb2Te6", "space_group": "Cm", "share_of_atoms": 0.141, "formation_energy_eV_per_atom": -0.511, "structure_is_by_analogy": true}], "energy_above_that_mixture_meV_per_atom": 6}, "notes_on_the_results": {"notes": ["Through its 4 Te, Ag1 shares edges with 2 Nb, and corners with 8 Ag (Ag–Te–Ag 110°). Through its 4 Te, Ag2 shares edges with 2 Ta, and corners with 8 Ag (Ag–Te–Ag 110°). Through its 4 Te, Ag3 shares edges with 1 Ta and 1 Nb, and corners with 8 Ag (Ag–Te–Ag 110 to 111°). Through its 4 Te, Ta shares edges with 6 Ag. Through its 4 Te, Nb shares edges with 6 Ag.", "The relaxed crystal is itself among the listed phases, one built by analogy with a form of Cu₆TaNbTe₈.", "No moments survive from a start with parallel spins.", "Whether the band gap is direct is left open, since the calculated cell is nearly 8 copies of a smaller one, whose bands it folds together."], "on_the_method": {"known_error": "On compounds with a large volume per atom in our tests, it missed measured formation enthalpies by 0.06 eV per atom and volumes by 1.7% on average. Its competing phases and elements may have used any of our builds. Put on one zero, their energies agreed within 0.13 meV per atom in nine of ten, but about one magnetic run in fifty ended in another state."}}, "run_times": {"relaxation_and_ground_state": ["The learned potential PET-MAD, first guess at the structure, which DFT may not use (16 atoms): 10 s on 4 vCPUs (AMD EPYC).", "r²SCAN+rVV10 single point, 3 runs (16 atoms): from 18 s (3×3×3 k-mesh) to 33 s (72 k-points) on 4 vCPUs (AMD EPYC), summing to 78 s.", "r²SCAN+rVV10 relaxation (16 atoms, 16 k-points, 5 steps): 28 s on 4 vCPUs (AMD EPYC).", "r²SCAN+rVV10 single point with band energies, 2 runs (16 atoms, 24 k-points): 18 s (bands at 32 k-points) and 27 s (bands at 59 k-points) on 16 vCPUs (AMD EPYC).", "r²SCAN+rVV10 single point with band energies (16 atoms, 24 k-points, bands at 9 k-points): 30 s on 4 vCPUs (AMD EPYC).", "r²SCAN+rVV10+SOC single point with band energies (16 atoms, 3×3×3 k-mesh, bands at 9 k-points): 28 s on 16 vCPUs (AMD EPYC).", "Together these used 29 vCPU-minutes."]}}